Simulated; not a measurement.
{"series": "Nb through openings in graphene", "what_changes": "the opening", "about": "These values are gathered from the members' own records, and the series may have further members that aren't given here. A pair of members is compared in the methods that have both. The methods disagree on it if two put it in opposite orders, each by more than any stated margin, and it's otherwise too close to tell if one is within that margin. Signs are counted likewise. A percentage is null where the mean size is within the margin. Agreement between methods doesn't show that they're right.", "quantities": [{"quantity": "the barrier for one neutral atom to pass through, from where it lands on the upper face (0 where it falls into the opening; a low one can hide a deep trap, as it leaves out the energy to get away), in eV"}, {"quantity": "the atom's binding energy in the deepest minimum that was found at the opening with the sheet's atoms in their places, from the free atom (positive where it binds), in eV", "methods_and_checks": ["Plane-wave PAW DFT in our DFT code, on a neutral, free-standing sheet. r²SCAN+rVV10 (in TaS₂ and NbS₂, rev-vdW-DF2) relaxed the minima and paths, which the learned potential PET-MAD-S 1.6 proposed, and the other functionals are single points at its structures. The barriers are unchecked, as we found no measured one for a metal's passage through a known opening. Against related measurements, mostly on supported sheets or bulk crystals, r²SCAN+rVV10 missed two of our marks. Taking a top under the free atom's energy plus 0.3 eV as passable, it gave 4 of 5 reported outcomes (3 of them inferred with DFT's help), but not the only one that was blocked, Au at bilayer silica. For K on graphene it gave a binding 46% (0.46 eV) stronger, and a height just over 7% lower, than those on graphite, against marks of 25% and 7%. It met our marks on 6 bond lengths in graphene's holes (1.2% off on average; 4 are EXAFS fits of N-doped carbon powders) and on adatoms' sites and magnetism (5 of 6 right, but not Co's site). The search can miss a lower path or minimum. A second one, with other random starts and twice the effort, moved 5 of 58 random cases' barriers by over 0.1 eV: one down by 0.4 eV (53%), and four up by 8 to 14%. Another learned potential led DFT to a barrier over 0.1 eV lower in 2 of 27 (by 4 to 5%), and to such a deeper minimum in 1 of 28 (by 7% of its binding). Cells about twice as large moved 10 barriers by 0.05 eV on average (1.5% of their mean, but 45% of the smallest), and their binding energies by up to 7%, though the cases that depend most on the k-mesh weren't among them. In 4 cases VASP, on the same structures, differed by up to 0.02 eV in the barrier (at most 8%) and up to 0.13 eV in the binding energy (29% of that one)."], "members": [{"member": "a 21.8° tilt boundary of pentagons and heptagons", "r²SCAN+rVV10": 2.06, "HSE06+rVV10": 2.26, "rev-vdW-DF2": 2.55, "RPBE": 1.72}, {"member": "a Stone–Wales defect", "note": "In its deepest minimum the guest has opened a bond of the sheet, and pushed one C 2.0 Å from its site. That minimum still counts, as each atom keeps at least half of its bonds.", "r²SCAN+rVV10": 3.17, "HSE06+rVV10": 3.01, "rev-vdW-DF2": 3.68, "RPBE": 2.8}, {"member": "no defect", "r²SCAN+rVV10": 1.24, "HSE06+rVV10": 1.2, "rev-vdW-DF2": 1.47, "RPBE": 0.73}, {"member": "a single C vacancy", "r²SCAN+rVV10": 7.97, "HSE06+rVV10": 8.23, "rev-vdW-DF2": 8.48, "RPBE": 7.54}, {"member": "a single C vacancy whose 3 rim atoms are replaced by N", "note": "In its deepest minimum the guest has opened a bond of the sheet, and pushed one N 2.3 Å from its site. That minimum still counts, as each atom keeps at least half of its bonds. The program couldn't confirm that the top is a first-order saddle.", "r²SCAN+rVV10": 5.96, "HSE06+rVV10": 5.81, "rev-vdW-DF2": 6.57, "RPBE": 5.58}, {"member": "a divacancy", "r²SCAN+rVV10": 8.29, "HSE06+rVV10": 8.44, "rev-vdW-DF2": 8.22, "RPBE": 7.0}, {"member": "a divacancy rebuilt as three pentagons and three heptagons", "r²SCAN+rVV10": 3.31, "HSE06+rVV10": 3.64, "rev-vdW-DF2": 3.69, "RPBE": 2.81}, {"member": "a divacancy whose 4 rim atoms are replaced by N", "r²SCAN+rVV10": 7.97, "HSE06+rVV10": 7.98, "rev-vdW-DF2": 8.2, "RPBE": 7.0}, {"member": "a divacancy whose 4 rim atoms are replaced by N and O in turn", "note": "In its deepest minimum the guest has opened a bond of the sheet, and pushed one O 1.5 Å from its site. That minimum still counts, as each atom keeps at least half of its bonds.", "r²SCAN+rVV10": 6.51, "HSE06+rVV10": 6.33, "rev-vdW-DF2": 6.88, "RPBE": 5.73}, {"member": "a divacancy whose 4 rim atoms are replaced by O", "note": "In r²SCAN+rVV10 a minimum with an atom of the sheet out of its place lies 1.77 eV deeper.", "r²SCAN+rVV10": 4.3, "HSE06+rVV10": 4.06, "rev-vdW-DF2": 4.63, "RPBE": 3.63}, {"member": "a divacancy whose 4 rim atoms each carry one H", "note": "In r²SCAN+rVV10 a minimum with an atom of the sheet out of its place lies 0.87 eV deeper.", "r²SCAN+rVV10": 2.96, "HSE06+rVV10": 3.02, "rev-vdW-DF2": 3.44, "RPBE": 2.53}, {"member": "a trivacancy", "r²SCAN+rVV10": 9.12, "HSE06+rVV10": 9.29, "rev-vdW-DF2": 9.25, "RPBE": 7.94}, {"member": "a four-atom hole (one C and its three neighbours)", "r²SCAN+rVV10": 6.37, "HSE06+rVV10": 6.44, "rev-vdW-DF2": 6.23, "RPBE": 4.93}, {"member": "a four-atom hole (one C and its three neighbours) whose 6 rim atoms each carry one H", "note": "In r²SCAN+rVV10 a minimum with an atom of the sheet out of its place lies 0.4 eV deeper.", "r²SCAN+rVV10": 2.99, "HSE06+rVV10": 3.08, "rev-vdW-DF2": 3.41, "RPBE": 2.55}, {"member": "a six-atom hole (one ring)", "r²SCAN+rVV10": 9.0, "HSE06+rVV10": 9.12, "rev-vdW-DF2": 10.29, "RPBE": 9.38}, {"member": "a six-atom hole (one ring) whose 6 rim atoms are replaced by N", "r²SCAN+rVV10": 6.73, "HSE06+rVV10": 6.48, "rev-vdW-DF2": 7.09, "RPBE": 6.19}, {"member": "a six-atom hole (one ring) whose 6 rim atoms are replaced by O", "r²SCAN+rVV10": 1.66, "HSE06+rVV10": 1.55, "rev-vdW-DF2": 1.62}, {"member": "a six-atom hole (one ring) whose 6 rim atoms each carry one F", "note": "In r²SCAN+rVV10 a minimum with an atom of the sheet out of its place lies 6.86 eV deeper.", "r²SCAN+rVV10": 1.7, "HSE06+rVV10": 1.67, "rev-vdW-DF2": 1.98, "RPBE": 1.14}, {"member": "a six-atom hole (one ring) whose 6 rim atoms each carry one H", "note": "In r²SCAN+rVV10 a minimum with an atom of the sheet out of its place lies 0.43 eV deeper.", "r²SCAN+rVV10": 2.02, "HSE06+rVV10": 2.08, "rev-vdW-DF2": 2.32, "RPBE": 1.63}]}]}